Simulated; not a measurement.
{"formula": "HgP2", "space_group": "Pna2_1", "property": "Seebeck coefficient against doping and temperature", "of": {"carriers": "holes"}, "method": {"name": "Boltzmann equation at a constant relaxation time, on r²SCAN's bands with spin–orbit coupling", "program": "The DFT code and BoltzTraP2 26.3.1", "known_error": "In our only tests with gaps over 1 eV in r²SCAN, on three oxides and TiCoSb, whose gaps reach 2.2 eV, it fell short of all 14 measured coefficients, typically by a third. Our checks add no k-points between the lines that a note describes, so a value can occasionally be off by several times what they show, above all where many bands cross near an edge, as in a supercell."}, "notes": ["Each mass is that of one parabolic band with as many holes and the same conductivity or Seebeck coefficient.", "The values without an axis are for grains of all orientations side by side.", "While one sign of carrier conducts, the coefficient depends on how the relaxation time changes with energy, and not on its length. The second set of values has scattering in proportion to the density of states, which in doped crystals missed measurements by more, nearly always falling short, and sometimes had the wrong sign.", "Doping only moves the Fermi level in the static crystal's bands, which is crude at 10²¹ per cm³. Phonon drag and polarons are left out, and whether the crystal can be so doped or so heated isn't calculated.", "The remaining notes are on the crystal's structure and ground state.", "The gap in r²SCAN is typically 20 to 30% too narrow, by our tests."], "caution": "Some of these results are doubtful; see the notes after them.", "structure": {"cell": {"a": 9.863, "b": 5.447, "c": 5.154}, "sites": [["Hg", "4a", 0.1582, 0.1092, 0], ["P", "4a", 0.0082, 0.7289, 0.1547], ["P", "4a", 0.1195, 0.437, 0.3492]], "relaxed_in": "r²SCAN", "starting_structure": "a calculated one from the Open Quantum Materials Database"}, "values": {"net_doping_per_cm3": [1e+18, 1e+19, 1e+20, 1e+21], "seebeck_coefficient_microvolt_per_K": {"300 K": [523, 328, 155, 71], "600 K": [654, 457, 270, 129], "900 K": [731, 535, 341, 170]}, "seebeck_coefficient_with_scattering_by_density_of_states_microvolt_per_K": {"300 K": [455, 261, 87, 5], "600 K": [554, 357, 167, 33], "900 K": [624, 428, 234, 76]}, "seebeck_coefficient_by_axis_microvolt_per_K": {"a": {"300 K": [534, 338, 161, 81], "600 K": [670, 473, 285, 143], "900 K": [747, 551, 356, 182]}, "b": {"300 K": [517, 322, 152, 57], "600 K": [642, 444, 256, 109], "900 K": [714, 518, 324, 154]}, "c": {"300 K": [519, 324, 152, 73], "600 K": [651, 454, 267, 129], "900 K": [728, 532, 338, 167]}}, "conductivity_over_relaxation_time_1e18_per_ohm_m_s": {"300 K": [0.055, 0.55, 5.1, 35], "600 K": [0.043, 0.43, 4.1, 31], "900 K": [0.033, 0.33, 3.3, 27]}, "conductivity_over_relaxation_time_by_axis_1e18_per_ohm_m_s": {"a": {"300 K": [0.05, 0.5, 4.9, 37], "600 K": [0.043, 0.42, 4.1, 35], "900 K": [0.036, 0.36, 3.5, 32]}, "b": {"300 K": [0.053, 0.52, 4.8, 30], "600 K": [0.038, 0.38, 3.6, 25], "900 K": [0.028, 0.28, 2.7, 21]}, "c": {"300 K": [0.063, 0.63, 5.8, 37], "600 K": [0.048, 0.47, 4.5, 34], "900 K": [0.037, 0.36, 3.6, 30]}}, "undoped_seebeck_coefficient_microvolt_per_K": {"900 K": 52}, "undoped_seebeck_coefficient_with_scattering_by_density_of_states_microvolt_per_K": {"900 K": 91}, "undoped_seebeck_coefficient_by_axis_microvolt_per_K": {"a": {"900 K": 180}, "b": {"900 K": -77}, "c": {"900 K": 49}}, "undoped_conductivity_over_relaxation_time_1e18_per_ohm_m_s": {"900 K": 0.0018}, "undoped_conductivity_over_relaxation_time_by_axis_1e18_per_ohm_m_s": {"a": {"900 K": 0.0018}, "b": {"900 K": 0.0017}, "c": {"900 K": 0.002}}, "undoped_carriers_of_each_sign_per_cm3": {"900 K": 2.8e+16}, "fermi_level_below_the_valence_band_top_eV": {"300 K": [-0.09, -0.03, 0.05, 0.19], "600 K": [-0.25, -0.13, 0.0, 0.16], "900 K": [-0.45, -0.27, -0.09, 0.12]}, "conductivity_mass_in_electron_masses": {"300 K": [0.51, 0.51, 0.55, 0.81], "600 K": [0.66, 0.66, 0.69, 0.9], "900 K": [0.84, 0.84, 0.87, 1.0]}, "seebeck_mass_in_electron_masses": {"300 K": [1.3, 1.3, 1.4, 2.4], "600 K": [1.7, 1.8, 1.9, 2.5], "900 K": [2.1, 2.1, 2.2, 2.4]}, "highest_power_factor_over_relaxation_time_1e10_W_per_m_K2_s": {"300 K": 18, "600 K": 52, "900 K": 79}, "doping_at_that_power_factor_per_cm3": {"300 K": 9e+20, "600 K": 1e+21, "900 K": 1e+21}, "seebeck_coefficient_at_that_power_factor_microvolt_per_K": {"300 K": 73, "600 K": 129, "900 K": 170}, "with_a_coefficient_of_at_least_100_microvolt_per_K": {"highest_power_factor_over_relaxation_time_1e10_W_per_m_K2_s": {"300 K": 15}, "doping_at_that_power_factor_per_cm3": {"300 K": 3e+20}, "seebeck_coefficient_at_that_power_factor_microvolt_per_K": {"300 K": 101}}, "gap_of_these_bands_eV": 1.46}, "ground_state": {"method": "r²SCAN", "program": "dft", "energy_above_hull_meV_per_atom": null, "magnetic_order": "none"}, "notes_on_the_results": {"notes": ["The bands have a gap of 1.46 eV, against a gap of 1.45 eV without spin–orbit coupling.", "Within 0.3 eV of their top, the valence bands have maxima at a point near k = (0, 0, 0.22) (2 valleys), at Γ (one valley, 0.01 eV lower), at the zone-boundary point k = (0.5, 0.5, 0.5) (one valley, shared by 2 bands, 0.12 eV lower), at a point near k = (0, 0.46, 0) (2 valleys, with one spin, 0.16 eV lower) and further off at other points. Here k is in the reciprocal axes of the conventional cell. Valleys with a barrier of under 15 meV between them count as one. Where the coupling parts the spins, a valley that is named for a point may lie beside it. Where two bands cross, the interpolation can make the crossing look like a valley.", "The sums count the calculated bands' states within 1.2 eV of the band edges, with BoltzTraP2's limit on the Fermi function's argument (fd._FD_XMAX) set to 60. For the second set, our script finds the mean squared velocity at each energy in bins of 0.005 meV, on up to eight randomly shifted k-meshes.", "BoltzTraP2 interpolated the bands from 1,100 k-points that symmetry leaves distinct, and misses further points near the edges by about 2 meV. The crystal's lattice planes lie up to 9.9 Å apart, so each k-point near a band edge was put on a line of 12 across the zone, at right angles to those planes. As a check, the sums were repeated with lines of half as many, and with a Fourier series that is smoother from one line to the next, each time with other random shifts. That changes the given tables of Seebeck coefficients and conductivities by 5% or less, with a coefficient's size taken as at least 86 μV/K and at most 500.", "The undoped values hang on the gap, and the coefficient above all on the assumption that electrons and holes have the same relaxation time. At 900 K they hold only for a perfect crystal, since a real one's defects can outnumber so few carriers. At 300 and 600 K so few carriers cross the gap that they aren't given.", "The highest power factor is sought among the dopings of 10¹⁷ to 10²¹ per cm³ that give the coefficient the carriers' own sign, and leave the Fermi level within 0.5 eV of the gap. At 600 and 900 K it is still rising at one of those limits. At 300 K its coefficient is under 100 μV/K in size, so the carriers' own conduction of heat would leave a poor thermoelectric."]}, "run_times": {"this_property": ["r²SCAN+SOC single point with band energies, 7 runs (12 atoms, 36 k-points): from 25 s (bands at 36 k-points) to 4.3 min (bands at 209 k-points) on 16 vCPUs, summing to 13 min.", "BoltzTraP2, band interpolation and Boltzmann transport, 3 runs (12 atoms, 22 bands): from 40 s (1,100 irreducible k-points) to 45 s (873 irreducible k-points) on 4 vCPUs (AMD EPYC), summing to 2.1 min.", "BoltzTraP2, band interpolation and search for valleys (12 atoms, 22 bands, 480 irreducible k-points): 14 s on 4 vCPUs (AMD EPYC).", "Together these used 3.6 vCPU-hours."]}}